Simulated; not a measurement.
{"formula": "Na2BiNpSe4", "space_group": "P2/m", "property": "refractive index and optical absorption", "method": {"name": "r²SCAN+rVV10 by independent particles, moved to HSE06's gap, without excitons, local fields, phonons or spin–orbit coupling", "program": "dft", "known_error": "In our test on PbTe, whose gap spin–orbit coupling nearly closes, this method falsely made it a solar cell of 28% efficiency."}, "notes": ["Spin–orbit coupling, which is left out, splits a partly filled f shell, and may change the gap and this spectrum markedly.", "The onsets share the error of HSE06's gap. We have no test on such magnets, and in our tests on four magnetic dioxides of actinides HSE06 missed the measured gap by 0.3 eV on average.", "The remaining notes are on the crystal's structure and ground state.", "A partly filled 5f shell has several states in r²SCAN, and a calculation can end in one that is up to 0.1 eV per atom above the lowest, with another gap and another ranking of the magnetic orders.", "The ground state's moments on neptunium are the spins alone, without the orbital moments that spin–orbit coupling brings. The real moments on neptunium, and their order, may be quite different, or they may vanish.", "r²SCAN puts the filled 5f levels of neptunium too high and the empty ones too low, so the real gap may be much wider than r²SCAN's.", "The ground state's two gaps alone don't show whether spin–orbit coupling has inverted the bands.", "With spin–orbit coupling a gap in r²SCAN+rVV10 is usually too narrow, unless the bands are inverted, so it needn't be nearer the real one than the gap without.", "r²SCAN+rVV10 can choose the wrong magnetic order, or give one to a crystal that really has none."], "caution": "Some of these results are doubtful; see the notes after them.", "values": {"refractive_index_at_long_wavelengths": 2.7, "electronic_permittivity": 7.27, "refractive_index_at_589_nm": 3.07, "refractive_index_at_589_nm_by_polarisation": {"nearly perpendicular to the ab plane": 2.75, "at 5° from a": 2.99, "along b": 3.43}, "birefringence_at_long_wavelengths": 0.281, "birefringence_at_589_nm": 0.683, "abbe_number": null, "onset_of_direct_absorption_at_1_per_μm_eV": 2.15, "onset_above_band_gap_eV": 0.54, "onset_of_direct_absorption_at_10_per_μm_eV": 2.31, "direct_absorption_at_589_nm_per_μm": 0.91, "efficiency_of_an_ideal_solar_cell_0.5_μm_thick_by_direct_absorption_percent": 19.7}, "structure": {"cell": {"a": 7.292, "b": 4.213, "c": 7.335, "beta": 109.44}, "sites": [["Na", "1a", 0, 0, 0], ["Na", "1e", 0.5, 0.5, 0], ["Bi", "1f", 0, 0.5, 0.5], ["Np", "1g", 0.5, 0, 0.5], ["Se", "2m", 0.2475, 0, 0.7414], ["Se", "2n", 0.2536, 0.5, 0.2592]], "relaxed_in": "r²SCAN+rVV10", "starting_structure": "a calculated one from the Alexandria database"}, "ground_state": {"method": "r²SCAN+rVV10", "program": "dft", "energy_above_hull_meV_per_atom": 5, "magnetic_order": "antiferromagnetic", "kind_of_order_is_decided_in_this_method": false}, "notes_on_the_results": {"notes": ["Spin–orbit coupling takes much of r²SCAN+rVV10's gap, so this spectrum, which lacks it, may be far from the real one.", "Every transition is moved up by 0.84 eV, which makes the least direct gap 1.61 eV, as in HSE06. That is also its band gap, to within 0.02 eV.", "The transition across r²SCAN+rVV10's least direct gap is weak: its Kane energy 2|p|²/m is 0.08 eV, as a mean over polarisations. The first transition at that point whose mean Kane energy is 1 eV or more lies 1.49 eV higher.", "Direct absorption that is under 1 per μm, but can still matter in a thick piece, begins at the least direct gap of 1.61 eV.", "Some polarisation reaches 1 per μm at 1.76 eV, and at 2.40 eV all of them do, a spread of 0.64 eV. The first polarisation lies along b and the last at 25° from a, 90° apart. In between, the strongest absorption falls back to 1.1 per μm, at 1.94 eV.", "Up to 9 eV, the mean ε₂, smoothed by 0.1 eV, has peaks of 2.2 at 2.4 eV, 15 at 4.8 eV and 5.6 at 8.2 eV.", "Light of 589 nm lies above the direct gap, so the index there is the real part of a complex one, which we haven't tested and which can change fast with the wavelength. The mean index rises by 0.0330 from 656 to 486 nm, for an Abbe number of 62.9, which doesn't count, since the crystal absorbs at or near those wavelengths.", "Sunlight (AM1.5G) offers 25.3 mA/cm² above the band gap of 1.60 eV, of which a film 500 nm thick on a mirror, with no reflection at its front, absorbs 16.5. With only the radiative loss of a perfect absorber with that gap, a film's efficiency would be 19.7%. That is as uncertain as the absorption near the edge.", "The shift exceeds the gap that it corrects, so the strength of the absorption near the edge is uncertain. Where that absorption is strong, the index is uncertain too, even at long wavelengths. In a magnet one shift for all transitions is crude, and those within an ion's own shell, which colour many such crystals, are missing. With Bi and Np, spin–orbit coupling could lower the edge by anything from almost nothing to about 1.2 eV, and no value from this spectrum is corrected for that. If p, d or f levels of Bi and Np form a band edge, spin–orbit coupling mixes them, which can brighten a weak or forbidden transition, though not one that parity forbids, and can shrink the spread between polarisations. r²SCAN+rVV10 misplaces the f levels of Np, so the transitions from or to them are unreliable.", "The remaining notes are on the crystal's structure and ground state.", "The magnetic order is undecided, since the lowest states are too close to rank with confidence."]}, "run_times": {"this_property": ["HSE06 single point with band energies, with its SCF unconverged, 2 runs (16 atoms, 18 k-points, bands at 8 k-points, spin-polarised): 2.4 to 4.4 min each on 16 vCPUs (Intel Xeon).", "PBEsol+U single point, 2 runs (16 atoms, 6 k-points, spin-polarised): 14 s to 3.7 min each on 4 vCPUs (Intel Xeon).", "PBEsol+U search for the lowest filling of the orbitals (16 atoms, 6 k-points, spin-polarised, light settings): 3.1 min on 4 vCPUs (Intel Xeon).", "HSE06 single point with band energies (16 atoms, 18 k-points, bands at 8 k-points, spin-polarised): 24 min on 16 vCPUs (Intel Xeon).", "r²SCAN+rVV10 single point with independent-particle optics, 2 runs (16 atoms, 144 k-points, spin-polarised): 9.7 min (1 k-point for the optics, 49 empty bands) and 33 min (101 empty bands, k·p interpolation between the k-points) on 16 vCPUs (Intel Xeon).", "Together these used 20 vCPU-hours."]}}